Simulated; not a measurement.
{"formula": "Nb5Se4", "space_group": "I4/m", "property": "surface energy and work function", "of": {"face": "(3 1 0)", "termination": "Se, with Nb at 0.23 Å, Se at 1.03 Å and Nb at 1.89 Å beneath it as cut"}, "method": {"name": "r²SCAN on a slab", "program": "dft", "known_error": "In our r²SCAN tests, work functions were 0.2 eV too low on average and up to 0.7 (37 faces of 16 crystals), and five elements' mean surface energies within 21% of measurement; compounds' are untested."}, "notes": ["The surface stress is rough: in our test on one face of a metal, it went from 0.8 to 1.9 N/m with the mesh and the thickness.", "The cut isn't flat, but goes round some atoms.", "The cut breaks 11.1 Nb–Nb (3.20 Å) and 11.1 Nb–Se (2.61 Å) bonds per nm², for the two new faces together.", "The slab is bare and stoichiometric. A learned potential (PET-OMat) chose its cut and starting positions, from which r²SCAN relaxed it. A reconstruction may have been missed, and no other thickness was tried."], "structure": {"cell": {"a": 9.943, "c": 3.45}, "sites": [["Nb", "2a", 0, 0, 0], ["Nb", "8h", 0.3048, 0.3737, 0], ["Se", "8h", 0.0589, 0.2809, 0]], "relaxed_in": "r²SCAN", "starting_structure": "a calculated one from the Materials Project", "slab": {"atoms": 36, "thickness_A": 12.6, "surface_cell": {"a": 3.45, "b": 15.82, "gamma": 83.7}}}, "values": {"surface_energy_J_per_m2": 0.68, "work_function_eV": 3.89, "tensile_surface_stress_averaged_over_directions_N_per_m": 0.2, "outer_atoms_move_out_from_slab_middle_A": {"Se": 0.41}}, "ground_state": {"method": "r²SCAN", "program": "dft", "energy_above_hull_meV_per_atom": 12, "magnetic_order": "none"}, "notes_on_the_results": {"notes": ["Relaxing forms new Nb–Nb bonds of 2.50 Å in place of severed ones."]}, "run_times": {"this_property": ["The learned potential PET-OMat, screening and relaxations of candidate slabs, 3 runs (at most 112 atoms): from 46 s (1 face) to 2.8 min (14 faces) on 16 vCPUs (AMD EPYC), summing to 4.4 min.", "r²SCAN relaxation in a fixed cell, 3 runs (cell with vacuum): from 65 s (18 atoms, 55 k-points, 7 steps) to 14 min (36 atoms, 33 k-points, 7 steps) on 16 vCPUs (AMD EPYC), summing to 19 min.", "r²SCAN single point, 6 runs: from 20 s (9 atoms, 1,344 k-points) to 76 s (36 atoms, 64 k-points, cell with vacuum) on 16 vCPUs (AMD EPYC), summing to 4.8 min.", "Together these used 7.5 vCPU-hours.", "These runs were for 3 cuts of its faces together."]}}